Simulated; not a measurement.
{"formula": "Cs2FeCrS4", "space_group": "Fddd", "property": "magnetocrystalline anisotropy and orbital moments", "method": {"name": "r²SCAN with spin–orbit coupling, in the projected form, by second variation", "program": "dft", "known_error": "Our tests hardly cover such a crystal, and so don't give its error. r²SCAN has no unique form for spins that can tilt. On 60 random magnets with small cells, in the DFT code but with older PAW data and coarser k-meshes, the spin–orbit part in its multicollinear form, which we trust less, differed from the projected form's by a median of 21%, and had the other sign for 6. In the projected form, second variation came within 10% of self-consistent runs for 56 of the 58 of those that had both."}, "notes": ["These values belong to the calculated collinear order, which may well not be the real one, and another order would have others.", "The anisotropy is for 0 K, and includes the dipolar energy. We haven't tested the orbital moments against measurements.", "The remaining notes are on the crystal's structure and ground state.", "r²SCAN's large moments can open a gap in a chalcogenide or pnictide of Fe, Co or Ni that is really a metal, as FeSe is, though a real gap may also be over twice as wide.", "r²SCAN+rVV10 can choose the wrong magnetic order, or give one to a crystal that really has none."], "caution": "Some of these results are doubtful; see the notes after them.", "structure": {"origin_choice": 2, "cell": {"a": 5.557, "b": 13.699, "c": 24.361}, "sites": [["Cs", "16g", 0.125, 0.125, 0.4483], ["Fe", "8a", 0.125, 0.125, 0.125], ["Cr", "8b", 0.125, 0.125, 0.625], ["S", "32h", 0.1177, 0.285, 0.9251]], "relaxed_in": "r²SCAN+rVV10", "starting_structure": "a calculated one from the Alexandria database"}, "values": {"anisotropy_constant_MJ_per_m3": 0.012, "anisotropy_energy_meV_per_magnetic_atom": 0.0088, "easy_axis": "c", "hard_axis": "a", "direction_is_clear_of_the_known_error": false, "orbital_moments_μB": {"spins along c": {"Fe": 0.04, "Cr": -0.024}, "spins along b": {"Fe": 0.038, "Cr": -0.023}}}, "ground_state": {"method": "r²SCAN+rVV10", "program": "dft", "energy_above_hull_meV_per_atom": 12, "magnetic_order": "antiferromagnetic", "kind_of_order_is_decided_in_this_method": false}, "notes_on_the_results": {"notes": ["In the calculated order, spins are opposed in all of the Cr–Fe pairs at 2.78 Å. The real crystal's pattern can be another.", "These values may be far off, even in sign, since it is an insulator whose Cr has 2 of one spin's d orbitals, and none of the other's, over 80% full.", "Spin–orbit coupling is added to the collinear state by second variation. In r²SCAN the spin moments within atomic spheres are Fe ±3.22, Cr ±1.87, S ±0.11 μB. The magnetic atoms are taken to be those of Fe and Cr. Without spin–orbit coupling, and on a rough k-mesh, the gap is about 0.7 eV.", "The easiest direction comes out as c. Spins along b cost 0.0088 meV per magnetic atom more, and along a, the hardest, 0.1882. The barrier between the first two is K = 0.0122 MJ/m³. K is less than semilocal functionals usually miss by in an insulator, so which direction is easier isn't settled.", "In meV per magnetic atom, the energy along b less that along c is made of +0.0110 from spin–orbit coupling in second variation and −0.0022 from the dipolar fields between the atoms (without a sample's shape). Half the change in each element's spin–orbit energy is Cs +0.0013, Fe +0.0105, Cr +0.0015, S −0.0022. That splits what two elements cause together equally between them, and would add up to the first part if second order were exact.", "Orbital moments are means over a site's atoms, projected on orthogonalised (Löwdin) atomic orbitals, in second variation, and positive where parallel to the atom's spin.", "The dipolar part is summed over the spin density of the run without spin–orbit coupling. It leaves out each atom's field on itself, taking an atom to be all the points that lie nearest to it. With touching spheres as the atoms, it would be −0.0019 meV per magnetic atom, in place of −0.0022.", "In its projected form, r²SCAN sees the spin density only along the direction that is being tested, so a tilt of the spins away from that direction has no exchange field.", "The finest k-mesh has 320 points, with a smearing of 0.05 eV. The directions are compared by their free energies at that smearing. The PAW data and the cutoff, of 561 eV, are the defaults of the DFT code.", "The remaining notes are on the crystal's structure and ground state.", "The magnetic order is undecided, since the lowest states are too close to rank with confidence.", "The gap depends on the order: in r²SCAN+rVV10 and on the same k-points, another state, with a net moment of 2.0 μB per formula unit, has a gap that is 0.08 eV narrower."]}, "run_times": {"this_property": ["r²SCAN single point (16 atoms, 40 k-points, spin-polarised): 56 s on 4 vCPUs (Intel Xeon).", "NumPy and SciPy, dipolar sum over the spin density: 24 s on 4 vCPUs (Intel Xeon).", "r²SCAN single point with force-theorem magnetic anisotropy, continued from the converged state, 2 runs (16 atoms, 40 k-points, spin-polarised): 1.9 min and 6.1 min (320-point k-mesh for the non-self-consistent bands) on 4 vCPUs (Intel Xeon).", "Together these used 37 vCPU-minutes."]}}